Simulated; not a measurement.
{"formula": "C12H10Br2N2", "space_group": "P2_1/c", "property": "effective masses", "method": {"name": "r²SCAN+rVV10 without spin–orbit coupling or phonons, as the bare bands' conductivity masses, averaged over each edge's carriers at 300 K", "program": "The DFT code and BoltzTraP2 26.3.1"}, "notes": ["A carrier's mass is the harmonic mean over directions.", "The distance to the next band is the least at one k-point, among the states within 0.1 eV of the edge.", "A density-of-states mass gives the effective density of states at 300 K, and can lie under the conductivity mass where a band isn't parabolic.", "Coordinates of k are in the reciprocal axes of the conventional cell.", "The remaining notes are on the crystal's structure and ground state.", "In a crystal of molecules, the gap in r²SCAN+rVV10 was typically 35 to 45% narrower than by G₀W₀ in our tests."], "caution": "Some of these results are doubtful; see the notes after them.", "values": {"electron_mass_mₑ": 1.3, "electron_masses_by_direction_mₑ": {"at 17° from [101]": 0.77, "along b": 1.1, "at 22° from [10−1]": 20}, "electron_density_of_states_mass_mₑ": 2.3, "effective_density_of_conduction_states_at_300_K_per_cm3": 8.9e+19, "conduction_bottom_at": "zone-boundary point k = (0.5, 0, 0)", "distance_to_the_next_conduction_band_eV": 0.0, "hole_mass_mₑ": 4.8, "hole_masses_by_direction_mₑ": {"along b": 3.1, "at 3° from [101]": 4.7, "at 9° from [10−1]": 11}, "hole_density_of_states_mass_mₑ": 4.0, "effective_density_of_valence_states_at_300_K_per_cm3": 2e+20, "valence_top_at": "zone-boundary point k = (0.5, 0, 0)", "distance_to_the_next_valence_band_eV": 0.0}, "structure": {"cell": {"a": 11.955, "b": 4.304, "c": 10.873, "beta": 93.65}, "sites": [["C", "4e", 0.0527, 0.0183, 0.4684], ["C", "4e", 0.0568, 0.2086, 0.3647], ["C", "4e", 0.1565, 0.2676, 0.8071], ["C", "4e", 0.2376, 0.6176, 0.9588], ["C", "4e", 0.2488, 0.065, 0.3543], ["C", "4e", 0.3328, 0.6937, 0.5121], ["H", "4e", 0.0178, 0.667, 0.6682], ["H", "4e", 0.1625, 0.1206, 0.7266], ["H", "4e", 0.3044, 0.4872, 0.5579], ["H", "4e", 0.3283, 0.075, 0.3119], ["H", "4e", 0.3948, 0.6396, 0.4462], ["N", "4e", 0.1421, 0.6392, 0.0153], ["Br", "4e", 0.4189, 0.5738, 0.1454]], "relaxed_in": "r²SCAN+rVV10", "starting_structure": "a measured one from the Crystallography Open Database"}, "ground_state": {"method": "r²SCAN+rVV10", "program": "dft", "energy_above_hull_meV_per_atom": 289, "magnetic_order": "none"}, "notes_on_the_results": {"on_the_method": {"known_error": "We have no test on crystals of molecules or on bands as narrow as its holes', whose masses depend strongly on the functional, and whose real carriers often hop as small polarons."}}, "run_times": {"this_property": ["r²SCAN+rVV10 single point with band energies, 6 runs (52 atoms, 20 k-points): from 16 s (bands at 32 k-points) to 44 s (bands at 320 k-points) on 16 vCPUs, summing to 3.0 min.", "BoltzTraP2, band interpolation and Boltzmann transport (52 atoms, 9 bands, 740 irreducible k-points): 20 s on 4 vCPUs (AMD EPYC).", "Together these used 49 vCPU-minutes."]}}